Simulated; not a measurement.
{"formula": "La3TcO7", "space_group": "Cmcm", "property": "relaxed structure and formation energy", "method": {"name": "r²SCAN", "program": "dft", "known_error": "On oxides and halides in our tests, it missed measured formation enthalpies by 0.07 eV per atom and volumes by 1% on average. Its competing phases and elements may have used any of our builds. Put on one zero, their energies agreed within 0.13 meV per atom in nine of ten, but about one magnetic run in fifty ended in another state."}, "notes": ["A learned potential took the relaxation's first steps, and DFT finished it. No distortion of lower symmetry was looked for, except any that an order of spins or orbitals brings, so the crystal may be unstable against one.", "The hull is built from a list of measured and predicted phases of these elements, in the same method. Most of those were relaxed by a learned potential and then loosely by DFT, which in a few left the potential's cell as it was.", "In our tests the cohesive energies of 22 transition metals missed by 0.4 eV per atom on average, and a compound carries its elements' errors in proportion.", "The density takes Tc's mass number as 98.", "A label such as La1 counts that element's sites, in the structure's order.", "The formation energy is relative to double hcp La, hcp Tc and O₂ molecules.", "Our list of phases has no other structure of this formula, so none was compared.", "Technetium has no stable isotope, so this crystal is radioactive.", "r²SCAN can choose the wrong magnetic order, or give one to a crystal that really has none."], "caution": "Some of these results are doubtful; see the notes after them.", "structure": {"cell": {"a": 11.15, "b": 7.433, "c": 7.728}, "sites": [["La", "4a", 0, 0, 0], ["La", "8g", 0.2189, 0.3148, 0.25], ["Tc", "4b", 0, 0.5, 0], ["O", "4c", 0, 0.4247, 0.25], ["O", "8g", 0.1299, 0.0295, 0.25], ["O", "16h", 0.1232, 0.3181, 0.5393]], "relaxed_in": "r²SCAN", "before_relaxation": {"source": "a guess, made by putting other elements into another crystal's structure, and relaxing or resizing it with learned potentials", "space_group": "Cmcm", "cell": {"a": 11.156, "b": 7.47, "c": 7.636}, "sites": [["La", "4a", 0, 0, 0], ["La", "8g", 0.2227, 0.3113, 0.25], ["Tc", "4b", 0, 0.5, 0], ["O", "4c", 0, 0.443, 0.25], ["O", "8g", 0.1299, 0.0302, 0.25], ["O", "16h", 0.1235, 0.3166, 0.537]]}}, "values": {"formation_energy_eV_per_atom": -3.114, "energy_above_hull_meV_per_atom": 6, "cohesive_energy_eV_per_atom": 6.56, "band_gap_eV": 0.34, "gap_is_direct": false, "least_direct_gap_eV": 0.36, "density_g_per_cm3": 6.5, "volume_Å3_per_atom": 14.56, "magnetic_order": "antiferromagnetic", "kind_of_order_is_decided_in_this_method": true, "net_moment_μB_per_formula_unit": 0.0, "dimensions_of_bonding": 3, "is_polar": false, "nearest_neighbours_Å": {"Tc–O": 1.95, "La–O": 2.32}, "neighbours": {"La1": "8 O (4 at 2.42 and 4 at 2.75 Å) [LaO₈ cube]", "La2": "7 O at 2.32 to 2.59 Å [distorted LaO₇ pentagonal bipyramid; 2 more O at 3.35 Å]", "Tc": "6 O (4 at 1.95 and 2 at 2.01 Å) [TcO₆ octahedron]", "O1": "2 Tc at 2.01 Å (148° apart) and 2 La at 2.57 Å", "O2": "4 La (1 at 2.32, 1 at 2.34 and 2 at 2.42 Å)", "O3": "1 Tc at 1.95 Å and 3 La (1 at 2.48, 1 at 2.59 and 1 at 2.75 Å)"}, "shortest_distances_of_other_pairs_Å": {"La–Tc": 3.4, "La–La": 3.78, "Tc–Tc": 3.86}, "lowest_mixture_of_other_formulas": [{"formula": "La4Tc2O11", "space_group": "P4_2/n", "share_of_atoms": 0.773, "formation_energy_eV_per_atom": -2.955, "structure_is_by_analogy": true}, {"formula": "La2O3", "space_group": "P-3m1", "share_of_atoms": 0.227, "formation_energy_eV_per_atom": -3.683, "structure_is_from": "the Materials Project"}], "energy_above_that_mixture_meV_per_atom": 6}, "notes_on_the_results": {"notes": ["Through its 8 O, La1 shares edges with 10 La and 2 Tc. Through its 7 O, La2 shares edges with 6 La and 2 Tc, and corners with 3 La and 2 Tc. Through its 6 O, Tc shares edges with 6 La, and corners with 4 La and 2 Tc (Tc–O–Tc 148°).", "The band gap is indirect, from the zone-boundary point k = (0, 0, 0.5) to Γ. The least direct gap lies at the zone-boundary point k = (0, 0, 0.5). Here k is in the reciprocal axes of the conventional cell.", "Without a U, the gap in r²SCAN of a compound with moments on an open d shell can be several times too narrow."]}, "run_times": {"relaxation_and_ground_state": ["The learned potential PET-MAD, first guess at the structure, which DFT may not use (22 atoms): 19 s on 4 vCPUs (Intel Xeon).", "r²SCAN single point, 2 runs (22 atoms): 8 s (96 k-points, light settings) and 14 s (36 k-points, spin-polarised) on 4 vCPUs (AMD EPYC).", "r²SCAN single point, 18 runs (spin-polarised): from 10 s (22 atoms, 144 k-points, light settings) to 2.2 min (44 atoms, 96 k-points) on 16 vCPUs (Intel Xeon), summing to 11 min.", "r²SCAN relaxation, 5 runs (spin-polarised): from 22 s (22 atoms, 60 k-points, 5 steps) to 1.7 min (44 atoms, 64 k-points, 9 steps) on 16 vCPUs (Intel Xeon), summing to 4.7 min.", "r²SCAN single point with band energies, 2 runs (22 atoms, 192 k-points, spin-polarised): 31 s (bands at 10 k-points) and 90 s (bands at 114 k-points) on 16 vCPUs (Intel Xeon).", "Together these used 4.7 vCPU-hours."]}}